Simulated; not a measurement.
{"formula": "Pu3I3Cl5", "space_group": "P-62m", "property": "magnetic ground state among collinear orders", "method": {"name": "r²SCAN+U (U = 1 eV on Pu)", "program": "dft", "known_error": "Our tests don't give its error for the magnetic order of a compound of Np or Pu, and it can choose the wrong order, or give one to a crystal that really has none."}, "notes": ["The moments are spins alone, and a site's is that within a sphere whose radius is about 0.4 of its atom's shortest bond.", "The values with spin–orbit coupling rest on a further run, with no atom moved and the spins started along c. All the others leave it out. A small change in an actinide's spin doesn't show that the coupling matters little.", "The polarisation is averaged over about 0.1 eV.", "In our tests, r²SCAN+U put plutonium's dihalides, Pu₂Cl₅ and Pu₂Br₅ 40 to 110 meV per atom below mixtures of the metal and the trihalide. That is doubtful, since a study of the phase diagram of Pu and PuCl₃ found no lower chloride (Los Alamos report LADC-5728).", "The moments on plutonium are the spins alone, without the orbital moment, which opposes the spin and is usually as large or larger. The real moments on plutonium, and their order, may be quite different, and in many such metals they vanish. With five 5f electrons plutonium's real moment is about 1 μB at most, and with six it is zero, so a larger spin here doesn't mean a larger real moment."], "caution": "Some of these results are doubtful; see the notes after them.", "values": {"magnetic_order": "ferromagnetic", "kind_of_order_is_decided_in_this_method": false, "net_moment_μB_per_formula_unit": 16.0, "magnetisation_T": 0.45, "site_moments_μB": {"Pu": 5.04, "I": -0.04}, "spin_polarisation_at_fermi_level_percent": 100, "whole_band_gap_of_the_insulating_spin_eV": 4.51, "with_spin_orbit": {"sizes_of_spin_moments_μB": {"Pu": 4.88}, "net_spin_moment_μB_per_formula_unit": 15.57}, "without_it_on_the_same_k_points": {"sizes_of_spin_moments_μB": {"Pu": 5.04}, "net_spin_moment_μB_per_formula_unit": 16.0}, "list_of_orders": [{"order": "parallel spins", "energy_meV_per_magnetic_atom": 0}, {"order": "spins opposed in 1/3 of the Pu–Pu pairs at 4.90 Å, 2/3 at 5.46 Å and none at 6.21 Å", "energy_meV_per_magnetic_atom": 2.1}, {"order": "spins opposed in 2/3 of the Pu–Pu pairs at 4.90 Å, none at 5.46 Å and none at 6.21 Å", "energy_meV_per_magnetic_atom": 2.8}, {"order": "spins opposed in 2/3 of the Pu–Pu pairs at 4.90 Å, 2/3 at 5.46 Å and none at 6.21 Å", "energy_meV_per_magnetic_atom": 3.4}]}, "structure": {"cell": {"a": 8.793, "c": 6.215}, "sites": [["Pu", "3f", 0.3586, 0, 0], ["I", "3g", 0.3867, 0, 0.5], ["Cl", "2c", "1/3", "2/3", 0], ["Cl", "3f", 0.7418, 0, 0]], "relaxed_in": "r²SCAN+U (U = 1 eV on Pu)", "starting_structure": "a calculated one from the Alexandria database"}, "ground_state": {"method": "r²SCAN+U", "program": "dft", "energy_above_hull_meV_per_atom": 61}, "notes_on_the_results": {"notes": ["By their coarse meshes of k-points, the list's energies can be several meV off.", "The magnetic order is undecided, since the lowest states are too close to rank with confidence. One of them has opposed spins and no net moment, and the values are for another. The pairs that I or Cl bridges at over 140° are Pu–Cl–Pu at 5.46 Å (151°); and Pu–I–Pu at 6.21 Å (171°).", "This is the lowest state found from nine collinear starts. The list's distances and energies, per Pu, are from rougher runs with fewer k-points, on the structure relaxed from parallel spins. With the two compared states relaxed and with the full k-points, the best other state lies 1.4 meV per Pu higher. The list leaves out further states, from +15.8 up.", "The electrons with a U may settle in several states, and this is the lowest that a search found in this cell.", "It is a half-metal, with its gap in the minority spin.", "The crystal comes out as a metal with its U, which suits insulators: a U favours moments, and an order of charges or orbitals that would open a gap can be missed."]}}